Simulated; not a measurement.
{"formula": "Cs2CuBr7", "space_group": "I4/mmm", "property": "spin–orbit splittings at the band edges", "method": {"name": "r²SCAN with spin–orbit coupling", "program": "dft", "known_error": "In our tests on 11 semiconductors with no atom heavier than tellurium, r²SCAN's split-off energies were typically 5% under the measured ones (in Carrier and Wei, arXiv:cond-mat/0403409), while its gaps are usually too narrow, and its spin splittings have had only one test against measurement (Sakano et al., arXiv:1205.3005)."}, "notes": ["The bands, and so the gap, were made self-consistent with spin–orbit coupling, with no atom moved.", "The crystal has an inversion, which with time reversal keeps every level twofold, so no band's spins are split.", "Coordinates of k are in the reciprocal axes of the conventional cell.", "The remaining notes are on the crystal's structure and ground state.", "r²SCAN+rVV10 puts Cu's and Ag's filled d levels too high, so such a compound's gap is typically 1 to 2 eV too narrow, and can close."], "values": {"r²SCAN_gap_without_the_coupling_eV": 0.6, "r²SCAN_gap_with_the_coupling_eV": 0.58, "valence_top_at": "near k = (0.21, 0.21, 0.97)", "conduction_bottom_at": "zone-boundary point k = (0.5, 0.5, 0)", "valence_spin_splitting_meV": 0, "valence_spin_splitting_coefficient_α_eV_Å": 0, "conduction_spin_splitting_meV": 0, "conduction_spin_splitting_coefficient_α_eV_Å": 0}, "structure": {"cell": {"a": 7.82, "c": 11.05}, "sites": [["Cs", "4d", 0, 0.5, 0.25], ["Cu", "2a", 0, 0, 0], ["Br", "2b", 0, 0, 0.5], ["Br", "4e", 0, 0, 0.2697], ["Br", "8h", 0.2118, 0.2118, 0]], "relaxed_in": "r²SCAN+rVV10", "starting_structure": "a calculated one from the Alexandria database"}, "ground_state": {"method": "r²SCAN+rVV10", "program": "dft", "energy_above_hull_meV_per_atom": 11, "magnetic_order": "none"}, "notes_on_the_results": {"notes": ["Without the coupling, neither edge is a threefold level that lies clear of the other bands, so no split-off energy is given."]}, "run_times": {"this_property": ["r²SCAN single point, 2 runs (10 atoms): 10 s (3×3×3 k-mesh) and 13 s (5×5×5 k-mesh) on 4 vCPUs (Intel Xeon).", "r²SCAN single point with band energies (10 atoms, 75 k-points, bands at 61 k-points): 8 s on 16 vCPUs (Intel Xeon).", "r²SCAN single point with band energies, 2 runs (10 atoms, 75 k-points): 18 s (bands at 26 k-points) and 23 s (bands at 37 k-points) on 4 vCPUs (Intel Xeon).", "r²SCAN+SOC single point with band energies (10 atoms, 75 k-points, with a search for the band edges over many further k-points): 38 s on 16 vCPUs (Intel Xeon).", "Together these used 17 vCPU-minutes."]}}